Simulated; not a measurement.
{"formula": "W5N6", "space_group": "P6_3/mcm", "property": "Bader charges", "method": {"name": "r²SCAN, with Bader's analysis of the density", "program": "our DFT code", "known_error": "In our tests on over 100 crystals, our DFT code's and VASP's mean charges of an element differed by 0.01 e in the median, and by about 0.3 e at most, in perchlorates, where our DFT code's match a calculation with all the electrons."}, "notes": ["Sites are numbered by element in the order of the structure's list, and are given only where an element's atoms differ by 0.05 e or more.", "A Bader charge is not an oxidation state: in a salt it's usually smaller, and in an alloy it also counts how the atoms share the space.", "Our own script averages the atoms' charges, and gives any maximum of the density on a bond between two like atoms of a non-metal or metalloid to those atoms.", "Electrons between the atoms, as in an electride, count as an atom's unless the density has a maximum there.", "The values leave out spin–orbit coupling."], "values": {"mean_charges_e": {"W": 1.75, "N": -1.46}, "charges_of_unlike_sites_e": {"W1": 1.82, "W2": 1.77, "W3": 1.68}, "mean_basin_volumes_Å3": {"W": 11.2, "N": 10.0}}, "structure": {"cell": {"a": 4.876, "c": 11.231}, "sites": [["W", "2a", 0, 0, 0.25], ["W", "4c", "1/3", "2/3", 0.25], ["W", "4d", "1/3", "2/3", 0], ["N", "12k", 0.3331, 0, 0.1311]], "relaxed_in": "r²SCAN", "starting_structure": "a calculated one from the Open Quantum Materials Database"}, "ground_state": {"method": "r²SCAN", "program": "our DFT code", "energy_above_hull_meV_per_atom": 10, "magnetic_order": "none"}, "run_times": {"this_property": ["Our DFT code, r²SCAN single point with Bader charges (22 atoms, 500 k-points): 16 s on 16 vCPUs (AMD EPYC)."]}}